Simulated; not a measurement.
{"formula": "Sr8CuZn2", "space_group": "P-1", "property": "electric field gradients and quadrupole couplings", "method": {"name": "r²SCAN", "program": "dft", "known_error": "In our tests on 74 crystals, none a known magnet or with a U, 83 quadrupole couplings lay typically 10% from the measured ones, but small ones can be far off, and in four salts with nearly degenerate d orbitals Fe's Mössbauer splittings were mostly 1.6 to 3 times too large."}, "notes": ["The gradients are for atoms at rest. Vzz is the tensor's principal value of largest size. A coupling is the size of eQVzz/h, for the isotope's tabulated quadrupole moment Q (Stone, IAEA, INDC(NDS)-0833, 2021). A site's number counts its element's sites in the structure's order.", "The gradients are those of the magnetic state, whose order, uneven filling of the orbitals or slight distortion can give a site a gradient or an asymmetry that the structure's symmetry forbids. Where it makes a site's atoms differ, the largest is given. An NQR line leaves out the hyperfine field of that order, which would split it.", "The remaining notes are on the crystal's structure and ground state.", "r²SCAN can give a metal moments that are too large, or that the real one lacks, and can choose the wrong order."], "caution": "Some of these results are doubtful; see the notes after them.", "values": {"sites": {"Sr1": {"Vzz_1e21_V_per_m2": 3.18, "asymmetry": 0.82, "isotope": "87Sr", "quadrupole_coupling_size_MHz": 23.4, "highest_NQR_line_MHz": 3.68}, "Sr2": {"Vzz_1e21_V_per_m2": -3.02, "asymmetry": 0.91, "isotope": "87Sr", "quadrupole_coupling_size_MHz": 22.2, "highest_NQR_line_MHz": 3.44}, "Sr3": {"Vzz_1e21_V_per_m2": 3.68, "asymmetry": 0.6, "isotope": "87Sr", "quadrupole_coupling_size_MHz": 27.1, "highest_NQR_line_MHz": 4.39}, "Sr4": {"Vzz_1e21_V_per_m2": 3.48, "asymmetry": 0.58, "isotope": "87Sr", "quadrupole_coupling_size_MHz": 25.6, "highest_NQR_line_MHz": 4.15}, "Sr5": {"Vzz_1e21_V_per_m2": 3.5, "asymmetry": 0.58, "isotope": "87Sr", "quadrupole_coupling_size_MHz": 25.8, "highest_NQR_line_MHz": 4.18}, "Sr6": {"Vzz_1e21_V_per_m2": -6.96, "asymmetry": 0.09, "isotope": "87Sr", "quadrupole_coupling_size_MHz": 51.3, "highest_NQR_line_MHz": 8.55}, "Sr7": {"Vzz_1e21_V_per_m2": 3.55, "asymmetry": 0.58, "isotope": "87Sr", "quadrupole_coupling_size_MHz": 26.2, "highest_NQR_line_MHz": 4.24}, "Sr8": {"Vzz_1e21_V_per_m2": -6.9, "asymmetry": 0.13, "isotope": "87Sr", "quadrupole_coupling_size_MHz": 50.9, "highest_NQR_line_MHz": 8.47}, "Cu": {"Vzz_1e21_V_per_m2": 1.81, "asymmetry": 0.34, "Vzz_axis": "at 40° to its shortest bond (to Sr)", "isotope": "63Cu", "quadrupole_coupling_size_MHz": 9.65, "highest_NQR_line_MHz": 4.91}, "Zn1": {"Vzz_1e21_V_per_m2": 2.14, "asymmetry": 0.85, "isotope": "67Zn", "quadrupole_coupling_size_MHz": 6.3, "highest_NQR_line_MHz": 1.71}, "Zn2": {"Vzz_1e21_V_per_m2": 2.13, "asymmetry": 0.96, "isotope": "67Zn", "quadrupole_coupling_size_MHz": 6.28, "highest_NQR_line_MHz": 1.67}}}, "structure": {"cell": {"a": 7.564, "b": 8.547, "c": 16.217, "alpha": 100.46, "beta": 96.64, "gamma": 105.55}, "sites": [["Sr", "2i", 0.2231, 0.393, 0.4526], ["Sr", "2i", 0.225, 0.8854, 0.9563], ["Sr", "2i", 0.2351, 0.8766, 0.4287], ["Sr", "2i", 0.2438, 0.3689, 0.9268], ["Sr", "2i", 0.2486, 0.0687, 0.2183], ["Sr", "2i", 0.2494, 0.5513, 0.184], ["Sr", "2i", 0.2589, 0.5641, 0.717], ["Sr", "2i", 0.2645, 0.0484, 0.6887], ["Cu", "2i", 0.0042, 0.248, 0.7489], ["Zn", "2i", 0.445, 0.277, 0.0911], ["Zn", "2i", 0.4481, 0.7752, 0.5887]], "relaxed_in": "r²SCAN", "starting_structure": "a calculated one from the Alexandria database"}, "ground_state": {"method": "r²SCAN", "program": "dft", "energy_above_hull_meV_per_atom": 72, "magnetic_order": "ferrimagnetic", "kind_of_order_is_decided_in_this_method": false}, "notes_on_the_results": {"notes": ["At Cu, a coarser mesh of k-points changes the gradient by 21%.", "By Löwdin's projections, Cu's d orbitals hold 9.77 electrons, and dxy + dx²−y² − (dxz + dyz)/2 − dz² is +0.01, with z along the axis of Vzz. These counts move charge from anions to cations, so they compare only between sites with like neighbours, and to about 0.03 electron. A positive imbalance makes Vzz more positive, but uneven p orbitals, which aren't counted, often outweigh it.", "At Sr1, Sr2, Sr3, Sr4, Sr5, Sr6, Sr7, Sr8, Zn1 and Zn2, a coarser mesh of k-points may change the gradient by up to a quarter, or by 0.04 × 10²¹ V/m² where it is small.", "Where the asymmetry is near 1, Vzz's sign and axis say little.", "The remaining notes are on the crystal's structure and ground state.", "The crystal's relaxation began in space group C2/m with 11 atoms in the primitive cell, and didn't keep that symmetry.", "The magnetic order is undecided, since a rougher run with opposed spins, which are slight within the atomic spheres, ended near or below parallel spins and wasn't followed up."]}, "run_times": {"this_property": ["r²SCAN single point with electric field gradients, 2 runs (22 atoms, spin-polarised): 75 min (224 k-points) and 84 min (105 k-points) on 32 vCPUs.", "r²SCAN single point, 2 runs (22 atoms, 120 k-points, spin-polarised): 15 to 57 min each on 32 vCPUs (Intel Xeon).", "r²SCAN single point, with its SCF unconverged (22 atoms, 120 k-points, spin-polarised): 15 min on 16 vCPUs (AMD EPYC).", "Together these used 127 vCPU-hours."]}}